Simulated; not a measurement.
{"material": "amorphous Sn₇₀Si₃₀ oxide", "nominal_atomic_percent": {"O": 66.67, "Si": 10.0, "Sn": 23.33}, "how_its_cells_were_made": "The learned potential PET-MAD-S 1.6 cooled 6 melts of about 100 atoms (starting temperature 3400 to 4100 K) at 75 to 90 K/ps, with its pressure corrected to DFT's, to 45% of their starting temperature, and then to 300 K in a few ps. VASP, in r²SCAN+rVV10 without spin, then relaxed each glass's atoms and volume at 0 K. Springs kept the hot anions from pairing. So fast a quench leaves more disorder than a real glass has, and the composition may really crystallise or unmix.", "cell": "Number 3 of 6. One cell's values scatter about the glass's.", "atoms_in_the_cell": {"O": 68, "Si": 10, "Sn": 24}, "structure": {"method": "A learned potential's quench, last relaxed in r²SCAN+rVV10 by our DFT code.", "cubic_cell_side_angstrom": 11.019, "positions_angstrom": {"O": [[8.54, 9.24, 0.9], [7.81, 2.96, 9.45], [4.91, 9.07, 8.29], [7.28, 8.35, 6.78], [10.61, 0.01, 1.16], [2.97, 7.38, 1.58], [4.5, 3.72, 9.32], [1.68, 8.17, 4.35], [10.44, 4.61, 10.01], [3.56, 0.7, 0.22], [7.1, 5.57, 7.72], [0.96, 1.42, 10.06], [11.01, 6.21, 4.26], [8.85, 6.32, 6.08], [10.74, 8.24, 1.94], [9.12, 7.97, 3.81], [5.84, 10.6, 10.18], [7.21, 5.24, 10.28], [7.6, 10.09, 3.85], [9.63, 9.7, 5.96], [1.36, 1.69, 2.55], [0.47, 4.16, 6.65], [2.66, 5.33, 5.83], [2.89, 3.23, 7.37], [8.59, 3.1, 1.52], [4.05, 6.65, 3.93], [4.51, 3.34, 4.54], [0.1, 5.43, 1.49], [8.53, 0.66, 10.19], [5.06, 9.93, 1.93], [4.73, 6.51, 7.73], [8.07, 5.41, 2.85], [3.37, 3.18, 1.25], [0.48, 7.92, 6.95], [3.96, 9.49, 4.17], [10.78, 1.68, 5.96], [6.17, 7.72, 1.72], [4.37, 1.42, 2.61], [1.86, 10.12, 2.18], [3.89, 1.13, 8.49], [7.0, 4.05, 5.01], [7.17, 0.34, 1.54], [8.68, 6.66, 0.81], [7.13, 10.65, 7.93], [9.29, 6.75, 8.76], [4.9, 6.01, 10.96], [1.8, 9.56, 10.42], [1.82, 10.54, 5.44], [1.4, 10.35, 8.12], [10.66, 10.85, 3.6], [1.99, 5.11, 10.74], [9.78, 3.62, 4.63], [5.7, 2.45, 0.44], [0.41, 7.17, 10.55], [5.6, 2.69, 7.29], [10.02, 0.52, 8.15], [7.9, 1.27, 6.19], [6.26, 6.61, 5.28], [9.19, 3.38, 7.36], [10.25, 9.29, 9.6], [2.73, 7.61, 8.86], [5.39, 4.99, 2.29], [6.99, 1.93, 3.63], [1.89, 2.9, 4.95], [2.48, 4.82, 2.86], [7.1, 8.5, 9.81], [3.3, 8.41, 6.41], [5.69, 0.24, 5.24]], "Si": [[3.9, 7.88, 7.8], [0.43, 5.48, 10.91], [4.31, 1.86, 0.98], [6.26, 9.67, 8.91], [10.29, 3.19, 6.11], [4.2, 2.67, 8.13], [2.01, 3.89, 6.21], [0.72, 0.24, 2.4], [2.68, 9.21, 5.15], [7.33, 6.72, 6.48]], "Sn": [[0.19, 10.91, 6.54], [8.3, 1.52, 8.14], [3.43, 5.21, 1.06], [8.79, 4.81, 8.88], [9.04, 7.89, 10.32], [5.53, 5.38, 9.12], [2.52, 0.33, 9.62], [6.59, 9.57, 0.66], [5.39, 5.15, 4.33], [2.02, 6.23, 4.23], [1.43, 8.56, 1.05], [8.26, 3.48, 3.45], [10.47, 0.21, 10.16], [0.95, 8.41, 8.81], [10.16, 7.66, 5.56], [2.84, 2.78, 3.28], [7.57, 1.96, 0.33], [4.43, 8.21, 2.75], [7.56, 10.19, 5.93], [9.83, 6.46, 2.56], [6.14, 2.25, 5.48], [5.95, 0.23, 3.22], [6.81, 5.87, 1.15], [9.34, 9.69, 2.71]]}}, "density": {"method": "The volume that VASP's r²SCAN+rVV10 gave after the learned potential's quench.", "known_error": "It was 4% from the measured density (root mean square) in 45 oxide glasses and dense films.", "g_per_cm3": 5.23}, "thermal_conductivity": {"method": "Calculated by the harmonic theory of Allen and Feldman, in r²SCAN+rVV10 without spin, by our plane-wave PAW DFT code. That relaxed the cell's atoms again at its volume, to 0.003 eV/Å, and found its force constants by perturbation theory, at 500 eV and Γ. They were interpolated to 4×4×4 wavevectors, with the long-ranged forces of the Born charges. A mode's diffusivity sums its couplings to the others by the heat flux, and we gave that sum's delta function a Gaussian's standard deviation of 1.2 meV, which is four spacings of the lower half of the modes. The modes have Bose–Einstein statistics, and the structure is frozen at every temperature. Anharmonicity, the long free paths of sound waves, any electrons' heat and a film's interfaces are left out.", "known_error": "It usually reads low, and it failed its check on films. For about 55 bulk oxide glasses at room temperature, it gave a median 0.8 of the measured value, and 0.65 to 1.1 for eight in ten. About a quarter of those were measured as diffusivities, which we multiplied by our own heat capacities. For 19 oxide and nitride films the median was 0.8 too, but that range was 0.5 to 1.6, and it predicted the changes between one laboratory's films no better than assuming none. In–Zn and In–Ga–Zn oxides read 0.45 to 0.75, and no oxide of Hf or Zr could be checked. Other temperatures are nearly unchecked, and the cold values can be much lower still, as Si₃N₄'s was at 100 K.", "at_300_k_w_per_m_k": 0.644, "along_x_y_and_z_at_300_k_w_per_m_k": [0.681, 0.55, 0.7], "by_temperature_w_per_m_k": {"100 K": 0.376, "150 K": 0.485, "200 K": 0.558, "250 K": 0.608, "300 K": 0.644, "400 K": 0.689, "500 K": 0.716, "600 K": 0.732}}, "dielectric_response": {"method": "Perturbation theory in r²SCAN+rVV10 by our DFT code, on a shifted 2×2×2 mesh, with the ions' part from the harmonic modes at Γ. One soft mode can dominate that part in a cell.", "known_error": "These weren't themselves checked against measurements. In 356 oxide cells both constants were a median 2% above those of a method in VASP, whose static constant erred by about 25% against measured oxides. That one was 1.6 to 1.8 times too high for five of nine films with much La or Zr, and only 0.4 to 0.6 of the four highest measured constants, those of Nb₂O₅, SrTa₂O₆, LaLuO₃ and a bismuth borate.", "electronic_dielectric_constant": 3.56, "static_dielectric_constant": 10.9, "mean_born_charges_e": {"O": -1.9, "Si": 3.49, "Sn": 3.93}}, "run_times": ["r²SCAN+rVV10 relaxation, perturbation theory with a field and Allen–Feldman sums in our DFT code (102 atoms): 573 s on 16 vCPUs (AMD EPYC)."]}